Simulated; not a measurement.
{"formula": "Rb2Zn3AcF12", "space_group": "R-3m", "property": "Bader charges", "method": {"name": "r²SCAN, with Bader's analysis of the density", "program": "our DFT code", "known_error": "In our tests on over 100 crystals, our DFT code's and VASP's mean charges of an element differed by 0.01 e in the median, and by about 0.3 e at most, in perchlorates, where our DFT code's match a calculation with all the electrons."}, "notes": ["A Bader charge is not an oxidation state: in a salt it's usually smaller, and in an alloy it also counts how the atoms share the space.", "Our own script averages the atoms' charges, and gives any maximum of the density on a bond between two like atoms of a non-metal or metalloid to those atoms.", "Electrons between the atoms, as in an electride, count as an atom's unless the density has a maximum there.", "The values leave out spin–orbit coupling.", "The remaining notes are on the crystal's structure and ground state.", "Without a U, r²SCAN can turn an insulating oxide or halide with moments into a metal.", "r²SCAN can give a metal moments that are too large, or that the real one lacks, and can choose the wrong order."], "caution": "The crystal's structure or ground state is in some doubt; see the notes after the results.", "structure": {"cell": {"a": 7.597, "c": 16.571}, "sites": [["Rb", "6c", 0, 0, 0.3936], ["Zn", "9d", 0.5, 0, 0.5], ["Ac", "3a", 0, 0, 0], ["F", "18h", 0.1229, 0.8771, 0.1417], ["F", "18h", 0.1501, 0.8499, 0.7177]], "relaxed_in": "r²SCAN", "starting_structure": "a calculated one from the Alexandria database"}, "values": {"mean_charges_e": {"Rb": 0.93, "Zn": 1.6, "Ac": 2.5, "F": -0.76}, "mean_basin_volumes_Å3": {"Rb": 26.8, "Zn": 8.1, "Ac": 19.8, "F": 14.8}}, "ground_state": {"method": "r²SCAN", "program": "our DFT code", "energy_above_hull_meV_per_atom": 39, "magnetic_order": "ferromagnetic", "kind_of_order_is_decided_in_this_method": false}, "notes_on_the_results": {"notes": ["The remaining notes are on the crystal's structure and ground state.", "The magnetic order is undecided, since a rougher run with opposed spins, which are slight within the atomic spheres, ended near or below parallel spins and wasn't followed up.", "The ground state's Fermi level lies less than 0.1 eV below a gap of about 5.8 eV, with 1 hole between them for every 18 atoms."]}, "run_times": {"this_property": ["Our DFT code, r²SCAN single point with Bader charges (18 atoms, 7×7×7 k-mesh, spin-polarised): 30 s on 16 vCPUs (AMD EPYC)."]}}